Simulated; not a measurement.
{"formula": "Mg3MoO6", "space_group": "R-3", "property": "shifts of the vibrations at Γ with pressure", "method": {"name": "harmonic modes at Γ, from force constants by perturbation theory in r²SCAN, in cells with 2% less and more volume, with the shape and atoms relaxed", "program": "The DFT code, with our own scripts for the modes and their slopes", "known_error": "In our tests on 14 insulators without moments, half of 62 measured slopes, all under 10 cm⁻¹ per GPa, were met within 0.4, and nine in ten within 1.1."}, "notes": ["A Grüneisen parameter is −d ln ν/d ln V, and a slope is that times the frequency over the bulk modulus, both at zero pressure and 0 K.", "In our tests, two codes' Grüneisen parameters differed by up to 0.15 for lines above 170 cm⁻¹, and mostly by up to 0.4 for those from 90 to 150, and none under 90 was compared. For a line near 90 cm⁻¹ that pressure softens fast, they were −5.9 and −4.4.", "Polar modes are taken at their transverse frequencies.", "The remaining notes are on the crystal's structure and ground state.", "The gap in r²SCAN is typically 20 to 30% too narrow, by our tests."], "caution": "The crystal's structure or ground state is in some doubt; see the notes after the results.", "values": {"highest_mode_slope_cm-1_per_GPa": 5.2, "highest_mode_gruneisen_parameter": 0.92, "least_gruneisen_parameter_of_modes_from_50_cm-1": 0.73, "modes": [{"frequency_cm-1": 108, "symmetry": "Eu", "allowed_in": "infrared", "gruneisen_parameter": 3.8, "slope_cm-1_per_GPa": 2.9, "kinetic_energy_and_motion": "Mo 50%, Mg 28%, O 22%"}, {"frequency_cm-1": 127, "symmetry": "Au", "allowed_in": "infrared", "gruneisen_parameter": 1.6, "slope_cm-1_per_GPa": 1.4, "kinetic_energy_and_motion": "Mo 57%, Mg 36%"}, {"frequency_cm-1": 167, "symmetry": "Eu", "allowed_in": "infrared", "gruneisen_parameter": 1.1, "slope_cm-1_per_GPa": 1.3, "kinetic_energy_and_motion": "Mg 52%, O 37%"}, {"frequency_cm-1": 197, "symmetry": "Eg", "allowed_in": "Raman", "gruneisen_parameter": 4.51, "slope_cm-1_per_GPa": 6.1, "kinetic_energy_and_motion": "O 66%, Mg 34%; stretches Mg–O"}, {"frequency_cm-1": 197, "symmetry": "Au", "allowed_in": "infrared", "gruneisen_parameter": 1.85, "slope_cm-1_per_GPa": 2.5, "kinetic_energy_and_motion": "O 73%, Mg 15%"}, {"frequency_cm-1": 224, "symmetry": "Eu", "allowed_in": "infrared", "gruneisen_parameter": 2.83, "slope_cm-1_per_GPa": 4.4, "kinetic_energy_and_motion": "O 56%, Mg 26%, Mo 19%; stretches Mg–O"}, {"frequency_cm-1": 237, "symmetry": "Eg", "allowed_in": "Raman", "gruneisen_parameter": 2.03, "slope_cm-1_per_GPa": 3.3, "kinetic_energy_and_motion": "O 81%, Mg 19%"}, {"frequency_cm-1": 240, "symmetry": "Au", "allowed_in": "infrared", "gruneisen_parameter": 1.77, "slope_cm-1_per_GPa": 2.9, "kinetic_energy_and_motion": "Mg 75%"}, {"frequency_cm-1": 258, "symmetry": "Ag", "allowed_in": "Raman", "gruneisen_parameter": 2.25, "slope_cm-1_per_GPa": 4.0, "kinetic_energy_and_motion": "Mg 52%, O 48%"}, {"frequency_cm-1": 259, "symmetry": "Au", "allowed_in": "infrared", "gruneisen_parameter": 1.3, "slope_cm-1_per_GPa": 2.3, "kinetic_energy_and_motion": "O 94%"}, {"frequency_cm-1": 270, "symmetry": "Eg", "allowed_in": "Raman", "gruneisen_parameter": 1.35, "slope_cm-1_per_GPa": 2.5, "kinetic_energy_and_motion": "Mg 73%, O 27%"}, {"frequency_cm-1": 275, "symmetry": "Ag", "allowed_in": "Raman", "gruneisen_parameter": 0.79, "slope_cm-1_per_GPa": 1.5, "kinetic_energy_and_motion": "Mg 69%, O 31%"}, {"frequency_cm-1": 277, "symmetry": "Eu", "allowed_in": "infrared", "gruneisen_parameter": 1.79, "slope_cm-1_per_GPa": 3.4, "kinetic_energy_and_motion": "O 63%, Mg 33%; stretches Mg–O"}, {"frequency_cm-1": 278, "symmetry": "Ag", "allowed_in": "Raman", "gruneisen_parameter": 2.02, "slope_cm-1_per_GPa": 3.9, "kinetic_energy_and_motion": "O 75%, Mg 25%"}, {"frequency_cm-1": 280, "symmetry": "Au", "allowed_in": "infrared", "gruneisen_parameter": 0.84, "slope_cm-1_per_GPa": 1.6, "kinetic_energy_and_motion": "Mo 36%, O 34%, Mg 30%"}, {"frequency_cm-1": 319, "symmetry": "Eu", "allowed_in": "infrared", "gruneisen_parameter": 1.31, "slope_cm-1_per_GPa": 2.9, "kinetic_energy_and_motion": "O 81%, Mg 16%"}, {"frequency_cm-1": 326, "symmetry": "Ag", "allowed_in": "Raman", "gruneisen_parameter": 1.94, "slope_cm-1_per_GPa": 4.3, "kinetic_energy_and_motion": "Mg 73%, O 27%; stretches Mg–O"}, {"frequency_cm-1": 348, "symmetry": "Eg", "allowed_in": "Raman", "gruneisen_parameter": 1.73, "slope_cm-1_per_GPa": 4.2, "kinetic_energy_and_motion": "Mg 89%"}, {"frequency_cm-1": 354, "symmetry": "Eu", "allowed_in": "infrared", "gruneisen_parameter": 1.12, "slope_cm-1_per_GPa": 2.7, "kinetic_energy_and_motion": "Mg 43%, Mo 34%, O 23%"}, {"frequency_cm-1": 359, "symmetry": "Au", "allowed_in": "infrared", "gruneisen_parameter": 2.73, "slope_cm-1_per_GPa": 6.7, "kinetic_energy_and_motion": "O 57%, Mg 42%; stretches Mg–O"}, {"frequency_cm-1": 366, "symmetry": "Eg", "allowed_in": "Raman", "gruneisen_parameter": 1.39, "slope_cm-1_per_GPa": 3.5, "kinetic_energy_and_motion": "Mg 72%, O 28%"}, {"frequency_cm-1": 368, "symmetry": "Ag", "allowed_in": "Raman", "gruneisen_parameter": 0.84, "slope_cm-1_per_GPa": 2.1, "kinetic_energy_and_motion": "Mg 64%, O 36%"}, {"frequency_cm-1": 387, "symmetry": "Au", "allowed_in": "infrared", "gruneisen_parameter": 1.59, "slope_cm-1_per_GPa": 4.2, "kinetic_energy_and_motion": "O 65%, Mg 25%; stretches Mg–O"}, {"frequency_cm-1": 405, "symmetry": "Eu", "allowed_in": "infrared", "gruneisen_parameter": 2.01, "slope_cm-1_per_GPa": 5.6, "kinetic_energy_and_motion": "O 46%, Mg 45%; stretches Mg–O"}, {"frequency_cm-1": 453, "symmetry": "Eg", "allowed_in": "Raman", "gruneisen_parameter": 0.93, "slope_cm-1_per_GPa": 2.9, "kinetic_energy_and_motion": "O 93%"}, {"frequency_cm-1": 455, "symmetry": "Eu", "allowed_in": "infrared", "gruneisen_parameter": 1.08, "slope_cm-1_per_GPa": 3.4, "kinetic_energy_and_motion": "O 60%, Mg 23%, Mo 17%"}, {"frequency_cm-1": 461, "symmetry": "Ag", "allowed_in": "Raman", "gruneisen_parameter": 1.13, "slope_cm-1_per_GPa": 3.6, "kinetic_energy_and_motion": "O 98%; stretches Mg–O"}, {"frequency_cm-1": 474, "symmetry": "Ag", "allowed_in": "Raman", "gruneisen_parameter": 1.22, "slope_cm-1_per_GPa": 4.0, "kinetic_energy_and_motion": "O 87%; stretches Mg–O"}, {"frequency_cm-1": 500, "symmetry": "Au", "allowed_in": "infrared", "gruneisen_parameter": 0.88, "slope_cm-1_per_GPa": 3.0, "kinetic_energy_and_motion": "O 51%, Mg 36%"}, {"frequency_cm-1": 505, "symmetry": "Eg", "allowed_in": "Raman", "gruneisen_parameter": 1.16, "slope_cm-1_per_GPa": 4.0, "kinetic_energy_and_motion": "O 96%; stretches Mg–O"}, {"frequency_cm-1": 561, "symmetry": "Au", "allowed_in": "infrared", "gruneisen_parameter": 1.42, "slope_cm-1_per_GPa": 5.5, "kinetic_energy_and_motion": "O 79%; stretches Mo–O and Mg–O"}, {"frequency_cm-1": 598, "symmetry": "Eu", "allowed_in": "infrared", "gruneisen_parameter": 1.38, "slope_cm-1_per_GPa": 5.7, "kinetic_energy_and_motion": "O 91%; stretches Mo–O and Mg–O"}, {"frequency_cm-1": 647, "symmetry": "Eu", "allowed_in": "infrared", "gruneisen_parameter": 1.15, "slope_cm-1_per_GPa": 5.1, "kinetic_energy_and_motion": "O 85%; stretches Mo–O"}, {"frequency_cm-1": 654, "symmetry": "Eg", "allowed_in": "Raman", "gruneisen_parameter": 1.13, "slope_cm-1_per_GPa": 5.1, "kinetic_energy_and_motion": "O 99%; stretches Mo–O and Mg–O"}, {"frequency_cm-1": 656, "symmetry": "Au", "allowed_in": "infrared", "gruneisen_parameter": 1.26, "slope_cm-1_per_GPa": 5.7, "kinetic_energy_and_motion": "O 93%; stretches Mo–O"}, {"frequency_cm-1": 713, "symmetry": "Eg", "allowed_in": "Raman", "gruneisen_parameter": 1.01, "slope_cm-1_per_GPa": 4.9, "kinetic_energy_and_motion": "O 99%; stretches Mo–O"}, {"frequency_cm-1": 819, "symmetry": "Ag", "allowed_in": "Raman", "gruneisen_parameter": 0.73, "slope_cm-1_per_GPa": 4.1, "kinetic_energy_and_motion": "O 98%; stretches Mo–O and Mg–O"}, {"frequency_cm-1": 829, "symmetry": "Ag", "allowed_in": "Raman", "gruneisen_parameter": 0.92, "slope_cm-1_per_GPa": 5.2, "kinetic_energy_and_motion": "O 99%; stretches Mo–O and Mg–O"}], "bulk_modulus_GPa": 145, "percent_change_of_axes_for_1_percent_of_volume": {"a": 0.3, "c": 0.41}}, "structure": {"cell": {"a": 8.607, "c": 10.115}, "sites": [["Mg", "18f", 0.0429, 0.2701, 0.2063], ["Mo", "3a", 0, 0, 0], ["Mo", "3b", 0, 0, 0.5], ["O", "18f", 0.0214, 0.1865, 0.8861], ["O", "18f", 0.0241, 0.1975, 0.3971]], "relaxed_in": "r²SCAN", "starting_structure": "a calculated one from the Alexandria database"}, "ground_state": {"method": "r²SCAN", "program": "dft", "energy_above_hull_meV_per_atom": 61, "magnetic_order": "none"}, "notes_on_the_results": {"notes": ["A separate calculation of its harmonic spectrum, by frozen waves, found no imaginary mode at its own wavevectors.", "The remaining notes are on the crystal's structure and ground state.", "Another structure of this formula, one from Alexandria in space group R3, lies 17 meV per atom below the crystal."]}, "run_times": {"this_property": ["r²SCAN relaxation in a fixed cell, 5 runs (20 atoms, 196 k-points): from 9 s (2 steps) to 15 s (4 steps) on 16 vCPUs (AMD EPYC), summing to 65 s.", "r²SCAN DFPT Γ-point phonons with their ground state, 3 runs (20 atoms, 81 k-points): 36 to 51 s each on 16 vCPUs (Intel Xeon), summing to 2.1 min.", "Together these used 51 vCPU-minutes."]}}